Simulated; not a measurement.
{"formula": "Zn5TeSe4", "space_group": "I-4m2", "property": "effective masses", "method": {"name": "r²SCAN without spin–orbit coupling or phonons, as the bare bands' conductivity masses, averaged over each edge's carriers at 300 K", "program": "The DFT code and BoltzTraP2 26.3.1", "known_error": "In our tests against HSE06 with spin–orbit coupling, r²SCAN's mean masses were 8% off for the electrons of 12 semiconductors and 13% off for the holes of nine, which were mostly too light."}, "notes": ["A carrier's mass is the harmonic mean over directions.", "The distance to the next band is the least at one k-point, among the states within 0.1 eV of the edge.", "Spin–orbit coupling on its heavy atoms can change the masses markedly.", "Spin–orbit coupling splits a degenerate valence top, and can make the holes' density-of-states mass lighter.", "The remaining notes are on the crystal's structure and ground state.", "The gap in r²SCAN is typically 20 to 30% too narrow, by our tests.", "With spin–orbit coupling a gap in r²SCAN is usually too narrow, so it needn't be nearer the real one than the gap without."], "values": {"electron_mass_mₑ": 0.13, "electron_masses_by_direction_mₑ": {"in the ab plane": 0.13, "along c": 0.13}, "electron_density_of_states_mass_mₑ": 0.13, "effective_density_of_conduction_states_at_300_K_per_cm3": 1.1e+18, "conduction_bottom_at": "Γ", "distance_to_the_next_conduction_band_eV": 1.34, "hole_mass_mₑ": 0.61, "hole_masses_by_direction_mₑ": {"in the ab plane": 0.45, "along c": 1.9}, "hole_density_of_states_mass_mₑ": 2.0, "effective_density_of_valence_states_at_300_K_per_cm3": 7.1e+19, "valence_top_at": "Γ", "distance_to_the_next_valence_band_eV": 0.0}, "structure": {"cell": {"a": 4.077, "c": 28.696}, "sites": [["Zn", "2a", 0, 0, 0], ["Zn", "4e", 0, 0, 0.1937], ["Zn", "4e", 0, 0, 0.4034], ["Te", "2c", 0, 0.5, 0.25], ["Se", "4f", 0, 0.5, 0.0483], ["Se", "4f", 0, 0.5, 0.6451]], "relaxed_in": "r²SCAN", "starting_structure": "a calculated one from the Materials Project"}, "ground_state": {"method": "r²SCAN", "program": "dft", "energy_above_hull_meV_per_atom": 15, "magnetic_order": "none"}, "notes_on_the_results": {"notes": ["Two bands meet at the valence top."]}, "run_times": {"this_property": ["r²SCAN single point with band energies, 2 runs (10 atoms, 49 k-points): 17 s (bands at 30 k-points) and 26 s (bands at 88 k-points) on 4 vCPUs (AMD EPYC).", "r²SCAN single point with band energies, 4 runs (10 atoms, 49 k-points): from 33 s to 42 s (both of those: bands at 320 k-points) on 16 vCPUs, summing to 2.4 min.", "BoltzTraP2, band interpolation and Boltzmann transport (10 atoms, 4 bands, 591 irreducible k-points): 11 s on 4 vCPUs (AMD EPYC).", "Together these used 42 vCPU-minutes."]}}